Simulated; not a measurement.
{"formula": "Al2SiTe", "space_group": "I-42d", "property": "surface energy and band edges", "of": {"face": "(1 1 0)", "termination": "Al, with SiTe at 0.19 Å beneath it as cut"}, "method": {"name": "r²SCAN+rVV10 on a slab, with HSE06 for the band edges that are marked so", "program": "dft", "known_error": "In our tests on ten faces, ionisation energies were on average 0.4 eV off in HSE06 and 0.8 in r²SCAN, and up to 1.1 and 1.7 too low (MgO), and seven faces' affinities 0.3 and 0.4 eV off on average, and up to 0.9 and 1.2; the surface energy is untested."}, "notes": ["The band edges are the crystal's own, and leave out the face's states in the gap.", "The cut breaks 4.0 Al–Si (2.43 Å) and 4.0 Al–Te (2.74 Å) bonds per nm², for the two new faces together.", "The slab is bare and stoichiometric. A learned potential (PET-OMat) chose its cut and starting positions, from which r²SCAN+rVV10 relaxed it, with its middle held. A reconstruction may have been missed.", "The remaining notes are on the crystal's structure and ground state.", "The gap in r²SCAN+rVV10 is typically 20 to 30% too narrow, by our tests.", "With spin–orbit coupling a gap in r²SCAN+rVV10 is usually too narrow, so it needn't be nearer the real one than the gap without."], "values": {"surface_energy_J_per_m2": 0.84, "ionisation_energy_eV": 5.15, "electron_affinity_eV": 3.92, "ionisation_energy_hse06_eV": 5.33, "electron_affinity_hse06_eV": 3.75, "gap_at_face_eV": 0.85, "empty_surface_states_below_conduction_bottom_eV": 0.38, "tensile_surface_stress_averaged_over_directions_N_per_m": 0.7, "outer_atoms_move_out_from_slab_middle_A": {"Al": -0.64}}, "structure": {"cell": {"a": 5.941, "c": 11.883}, "sites": [["Al", "8d", 0.2047, 0.25, 0.125], ["Si", "4a", 0, 0, 0], ["Te", "4b", 0, 0, 0.5]], "relaxed_in": "r²SCAN+rVV10", "starting_structure": "a calculated one from the Alexandria database", "slab": {"atoms": 40, "thickness_A": 21.0, "surface_cell": {"a": 7.28, "b": 7.28, "gamma": 109.5}}}, "ground_state": {"method": "r²SCAN+rVV10", "program": "dft", "energy_above_hull_meV_per_atom": 41, "magnetic_order": "none"}, "notes_on_the_results": {"notes": ["The values leave out spin–orbit coupling, which takes the crystal's gap from 1.23 to 1.11 eV, and can move both band edges."]}, "run_times": {"this_property": ["The learned potential PET-OMat, first guess at the structure, which DFT may not use (8 atoms): 8 s on 4 vCPUs (AMD EPYC).", "The learned potential PET-OMat, screening and relaxations of candidate slabs, 3 runs (at most 128 atoms): from 46 s (1 face) to 5.5 min (13 faces) on 16 vCPUs, summing to 7.1 min.", "r²SCAN+rVV10 relaxation in a fixed cell, 2 runs (cell with vacuum): 11 s (24 atoms, 9 k-points, 4 steps) and 45 s (48 atoms, 6 k-points, 7 steps) on 16 vCPUs.", "r²SCAN+rVV10 relaxation in a fixed cell (40 atoms, 9 k-points, cell with vacuum, 6 steps): 94 s on 4 vCPUs (Intel Xeon 6975P-C).", "r²SCAN+rVV10 single point, 7 runs: from 6 s (8 atoms, 54 k-points) to 94 s (48 atoms, 15 k-points, cell with vacuum) on 4 vCPUs, summing to 4.2 min.", "r²SCAN+rVV10 single point, 3 runs: from 11 s (32 atoms, 12 k-points, cell with vacuum) to 59 s (32 atoms, 80 k-points, cell with vacuum) on 16 vCPUs (AMD EPYC), summing to 93 s.", "r²SCAN+rVV10 single point with band energies, 3 runs (cell with vacuum): from 49 s (40 atoms, 9 k-points, bands at 20 k-points) to 84 s (64 atoms, 15 k-points, bands at 18 k-points) on 16 vCPUs (AMD EPYC), summing to 3.0 min.", "r²SCAN+rVV10 single point with band energies (8 atoms, 75 k-points, bands at 1 k-point): 8 s on 4 vCPUs (AMD EPYC).", "HSE06 single point with band energies (8 atoms, 75 k-points, bands at 3 k-points): 14 s on 16 vCPUs (AMD EPYC).", "r²SCAN+rVV10 single point, 3 runs: from 11 s (24 atoms, 9 k-points, cell with vacuum) to 19 s (16 atoms, 45 k-points) on 4 vCPUs (AMD EPYC), summing to 47 s.", "r²SCAN+rVV10 single point, 7 runs: from 15 s (48 atoms, 6 k-points, cell with vacuum) to 95 s (64 atoms, 49 k-points, cell with vacuum) on 16 vCPUs (AMD EPYC), summing to 4.0 min.", "HSE06 single point, 3 runs (cell with vacuum): from 20 s (24 atoms, 4 k-points) to 2.1 min (48 atoms, 6 k-points) on 16 vCPUs, summing to 2.9 min.", "r²SCAN+rVV10 relaxation in a fixed cell, 3 runs (cell with vacuum): from 15 s (24 atoms, 9 k-points, 6 steps) to 70 s (64 atoms, 8 k-points, 9 steps) on 16 vCPUs (AMD EPYC), summing to 2.0 min.", "r²SCAN+rVV10 single point with band energies (8 atoms, 32 k-points, bands at 1 k-point): 6 s on 4 vCPUs (Intel Xeon).", "Together these used 6.3 vCPU-hours.", "These runs were for 5 cuts of its faces together."]}}